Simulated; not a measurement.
{"material": "amorphous Ge₈₇Si₁₃ oxide", "nominal_atomic_percent": {"Ge": 29.0, "O": 66.67, "Si": 4.33}, "how_its_cells_were_made": "The learned potential PET-MAD-S 1.6 cooled 6 melts of about 100 atoms (starting temperature 3500 to 3900 K) at 77 to 85 K/ps, with its pressure corrected to DFT's, to 45% of their starting temperature, and then to 300 K in a few ps. VASP, in r²SCAN+rVV10 without spin, then relaxed each glass's atoms and volume at 0 K. Springs kept the hot anions from pairing. So fast a quench leaves more disorder than a real glass has, and the composition may really crystallise or unmix.", "cell": "Number 6 of 6. One cell's values scatter about the glass's.", "atoms_in_the_cell": {"Ge": 29, "O": 66, "Si": 4}, "structure": {"method": "A learned potential's quench, last relaxed in r²SCAN+rVV10 by our DFT code.", "cubic_cell_side_angstrom": 11.863, "positions_angstrom": {"Ge": [[9.08, 0.13, 1.85], [0.05, 1.45, 1.54], [8.78, 6.94, 1.72], [9.62, 10.16, 9.03], [2.53, 7.94, 9.84], [8.17, 9.59, 11.76], [7.12, 2.42, 11.02], [9.46, 5.31, 6.73], [1.54, 7.43, 7.02], [4.66, 0.47, 11.32], [10.37, 8.29, 6.69], [3.64, 4.91, 0.19], [2.08, 6.29, 4.27], [6.99, 1.78, 6.96], [4.41, 1.46, 8.5], [10.94, 5.97, 11.66], [0.85, 3.4, 11.32], [4.96, 9.18, 11.69], [1.21, 3.13, 4.0], [11.65, 0.32, 7.9], [5.27, 2.73, 1.58], [5.2, 4.39, 9.36], [7.79, 5.11, 4.17], [11.12, 7.9, 3.83], [9.22, 1.38, 9.17], [2.1, 1.54, 6.46], [0.71, 5.47, 9.21], [11.37, 2.84, 6.39], [7.1, 1.88, 3.85]], "O": [[2.52, 3.65, 11.71], [6.15, 3.27, 6.61], [7.91, 5.08, 7.46], [1.16, 2.93, 7.02], [8.52, 2.09, 7.72], [0.08, 7.21, 0.49], [10.11, 6.74, 7.41], [0.24, 8.56, 6.65], [2.54, 8.3, 8.15], [3.76, 1.42, 6.88], [4.08, 3.09, 9.07], [2.01, 1.72, 4.72], [7.16, 1.05, 5.38], [10.93, 1.11, 6.45], [3.76, 0.48, 9.8], [6.46, 5.49, 5.28], [0.36, 6.64, 4.32], [4.72, 5.33, 10.74], [6.03, 0.92, 8.12], [3.1, 7.17, 3.18], [11.59, 4.44, 0.33], [8.43, 11.24, 0.4], [2.89, 6.36, 0.7], [6.58, 9.33, 11.08], [8.81, 2.15, 10.67], [2.65, 6.95, 5.77], [8.2, 8.52, 1.28], [0.51, 1.74, 11.73], [0.19, 9.3, 3.33], [6.71, 3.6, 9.79], [4.55, 4.32, 1.57], [0.74, 3.77, 9.61], [11.62, 9.81, 0.75], [11.48, 3.33, 4.72], [5.39, 5.38, 7.92], [9.24, 9.29, 7.56], [4.69, 8.26, 1.3], [2.12, 6.23, 9.99], [10.01, 10.75, 2.66], [9.35, 9.22, 10.49], [4.24, 1.62, 0.71], [4.11, 8.37, 10.4], [0.57, 11.79, 2.24], [10.97, 1.44, 9.1], [7.62, 6.04, 2.69], [7.71, 0.67, 2.75], [2.1, 8.72, 1.23], [9.29, 5.5, 5.0], [5.49, 2.24, 3.24], [0.91, 2.74, 2.33], [10.46, 4.0, 7.29], [10.16, 1.48, 1.58], [1.45, 0.19, 7.41], [2.23, 4.56, 4.06], [10.27, 7.1, 2.57], [11.27, 10.63, 8.61], [6.3, 0.88, 10.85], [9.26, 6.08, 0.27], [7.98, 3.39, 3.89], [1.25, 8.87, 10.61], [6.86, 2.94, 0.81], [8.63, 11.58, 9.15], [9.93, 8.39, 5.01], [11.1, 6.12, 9.92], [0.87, 5.88, 7.54], [4.38, 10.79, 0.18]], "Si": [[6.46, 4.85, 6.79], [0.78, 8.64, 0.28], [3.22, 7.63, 1.65], [11.55, 10.42, 2.26]]}}, "density": {"method": "The volume that VASP's r²SCAN+rVV10 gave after the learned potential's quench.", "known_error": "It was 4% from the measured density (root mean square) in 45 oxide glasses and dense films.", "g_per_cm3": 3.26}, "thermal_conductivity": {"method": "Calculated by the harmonic theory of Allen and Feldman, in r²SCAN+rVV10 without spin, by our plane-wave PAW DFT code. That relaxed the cell's atoms again at its volume, to 0.003 eV/Å, and found its force constants by perturbation theory, at 500 eV and Γ. They were interpolated to 4×4×4 wavevectors, with the long-ranged forces of the Born charges. A mode's diffusivity sums its couplings to the others by the heat flux, and we gave that sum's delta function a Gaussian's standard deviation of 1.2 meV, which is four spacings of the lower half of the modes. The modes have Bose–Einstein statistics, and the structure is frozen at every temperature. Anharmonicity, the long free paths of sound waves, any electrons' heat and a film's interfaces are left out.", "known_error": "It usually reads low, and it failed its check on films. For about 55 bulk oxide glasses at room temperature, it gave a median 0.8 of the measured value, and 0.65 to 1.1 for eight in ten. About a quarter of those were measured as diffusivities, which we multiplied by our own heat capacities. For 19 oxide and nitride films the median was 0.8 too, but that range was 0.5 to 1.6, and it predicted the changes between one laboratory's films no better than assuming none. In–Zn and In–Ga–Zn oxides read 0.45 to 0.75, and no oxide of Hf or Zr could be checked. Other temperatures are nearly unchecked, and the cold values can be much lower still, as Si₃N₄'s was at 100 K.", "at_300_k_w_per_m_k": 0.473, "along_x_y_and_z_at_300_k_w_per_m_k": [0.398, 0.46, 0.561], "by_temperature_w_per_m_k": {"100 K": 0.302, "150 K": 0.377, "200 K": 0.421, "250 K": 0.451, "300 K": 0.473, "400 K": 0.502, "500 K": 0.52, "600 K": 0.532}}, "dielectric_response": {"method": "Perturbation theory in r²SCAN+rVV10 by our DFT code, on a shifted 2×2×2 mesh, with the ions' part from the harmonic modes at Γ. One soft mode can dominate that part in a cell.", "known_error": "These weren't themselves checked against measurements. In 356 oxide cells both constants were a median 2% above those of a method in VASP, whose static constant erred by about 25% against measured oxides. That one was 1.6 to 1.8 times too high for five of nine films with much La or Zr, and only 0.4 to 0.6 of the four highest measured constants, those of Nb₂O₅, SrTa₂O₆, LaLuO₃ and a bismuth borate.", "electronic_dielectric_constant": 2.42, "static_dielectric_constant": 4.67, "mean_born_charges_e": {"Ge": 3.15, "O": -1.57, "Si": 3.15}}, "run_times": ["r²SCAN+rVV10 relaxation, perturbation theory with a field and Allen–Feldman sums in our DFT code (99 atoms): 1,489 s on 16 vCPUs (AMD EPYC)."]}